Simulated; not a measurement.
{"formula": "KSi2P3", "space_group": "C2/c", "property": "elastic stiffness", "method": {"name": "r²SCAN, from the stresses under strains of about 1% with the atoms relaxed, at 0 K", "program": "dft", "known_error": "In our tests of r²SCAN on semiconductors and insulators without moments, the bulk modulus was typically 6% from the measured one (167 crystals), and the shear modulus 4%, mostly too high (57)."}, "notes": ["The constants are the independent ones, in Voigt's notation, with x along a and y in the plane of a and b.", "The first three moduli are a polycrystal's, as Hill's means of Reuss's and Voigt's bounds, and they give the sound speeds and the Debye temperature. The hydrostatic bulk modulus is a single crystal's, in the limit of zero pressure. The minimum conductivity is Cahill's estimate of what vibrations alone would carry in the same solid fully disordered, at high temperature, and isn't the crystal's.", "An elastically stable crystal can still have unstable vibrations.", "The remaining notes are on the crystal's structure and ground state.", "The gap in r²SCAN is typically 20 to 30% too narrow, by our tests."], "structure": {"cell": {"a": 10.17, "b": 10.169, "c": 21.15, "beta": 96.91}, "sites": [["K", "8f", 0.0791, 0.1877, 0.0678], ["K", "8f", 0.1703, 0.4371, 0.432], ["Si", "4e", 0, 0.0605, 0.25], ["Si", "4e", 0, 0.5643, 0.25], ["Si", "8f", 0.0311, 0.1876, 0.874], ["Si", "8f", 0.2191, 0.4376, 0.6265], ["Si", "8f", 0.2481, 0.1876, 0.75], ["P", "8f", 0.0786, 0.3129, 0.5637], ["P", "8f", 0.1019, 0.4306, 0.185], ["P", "8f", 0.1155, 0.0554, 0.6838], ["P", "8f", 0.1345, 0.1942, 0.3151], ["P", "8f", 0.1487, 0.3197, 0.8162], ["P", "8f", 0.1719, 0.0624, 0.9364]], "relaxed_in": "r²SCAN", "starting_structure": "a measured one from the Crystallography Open Database"}, "values": {"bulk_modulus_GPa": 46.1, "shear_modulus_GPa": 26.4, "young_modulus_GPa": 66.4, "poisson_ratio": 0.26, "elastically_stable": true, "elastic_constants_GPa": {"C11": 81.1, "C12": 56.5, "C13": 21.7, "C22": 81.1, "C23": 21.6, "C33": 66.4, "C44": 22.0, "C55": 22.0, "C66": 64.3, "C15": 0.0, "C25": 0.0, "C35": 0.0, "C46": 0.0}, "density_g_per_cm3": 2.3, "hydrostatic_bulk_modulus_GPa": 44.6, "bulk_modulus_bounds_GPa": [44.6, 47.6], "shear_modulus_bounds_GPa": [22.5, 30.2], "universal_anisotropy_index": 1.8, "bulk_over_shear_modulus": 1.75, "young_moduli_along_x_y_z_GPa": [41.0, 41.0, 59.6], "linear_compressibilities_along_x_y_z_per_TPa": [5.43, 5.48, 11.5], "longitudinal_sound_speed_km_per_s": 5.94, "transverse_sound_speed_km_per_s": 3.38, "mean_sound_speed_km_per_s": 3.76, "debye_temperature_K": 396, "minimum_lattice_thermal_conductivity_W_per_m_K": 0.88}, "ground_state": {"method": "r²SCAN", "program": "dft", "energy_above_hull_meV_per_atom": 0, "magnetic_order": "none"}, "run_times": {"this_property": ["r²SCAN relaxation in a fixed cell for the elastic constants, 3 runs (48 atoms, 18 k-points): from 17 s (4 steps) to 34 s (5 steps) on 16 vCPUs (AMD EPYC), summing to 82 s.", "r²SCAN relaxation in a fixed cell for the elastic constants, 4 runs (48 atoms, 18 k-points): from 62 s (4 steps) to 1.7 min (3 steps) on 4 vCPUs (Intel Xeon), summing to 5.1 min.", "r²SCAN relaxation in a fixed cell for the elastic constants, 2 runs (48 atoms, 18 k-points, 5 steps): 4 to 5 s each on one H100 GPU.", "Together these used 42 vCPU-minutes and 9 s of an H100."]}}